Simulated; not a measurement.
{"material": "amorphous In₆₁Si₂₅Ga₁₄ oxide", "family": "amorphous oxide semiconductors", "design": {"base": "In", "second": "Ga", "second_percent": 14, "third": "Si", "third_percent": 25, "fourth": null, "fourth_percent": 0}, "nominal_atomic_percent": {"Ga": 5.33, "In": 23.24, "O": 61.9, "Si": 9.52}, "method": "One cell of this glass, which learned potentials quenched from the melt and DFT then relaxed. One cell's values scatter about the glass's. Springs kept the hot anions from pairing. So fast a quench leaves more disorder than a real glass has, and the composition may really crystallise or unmix. VASP then calculated the cells in r²SCAN+rVV10 at one k-point, without spin. A cell counts as relaxed if no force is over 0.15 eV/Å. A learned potential proposes how the ions follow a strain or a field, and directions in which it slides are pinned. That can leave one cell's modulus a fifth too high. The moduli are Voigt's averages, an upper bound. Neighbours are counted within 1.32 times the cation's usual distance to its three nearest anions, and their means are over the cations. The mean bond length averages each kind of bond's median. The formation energy is from the elements' crystals and molecules, whose runs had their own cutoff and k-meshes, with no correction. The electrons' responses are plain r²SCAN's. ε∞ is from our DFT code, by perturbation theory on a 3×3×3 mesh, with the cells as VASP had relaxed them. The ions' part of κ is VASP's, with Born charges from a finite field at one k-point. The spectrum is VASP's, of independent electrons on a 3×3×3 mesh, with the empty bands raised by HSE06's shift. Tauc's line is fitted where α is 30,000 to 200,000 per cm, and no gap is given where it ends well below the cells' lowest transitions. The index is at 633 nm, from our DFT code's ε∞, with that spectrum's dispersion.", "check_against_measurements": {"summary": "Against measurements on dense films and bulk glasses of oxides and oxynitrides, this method's mean error, and its root-mean-square error in a change, were: density 1% low and 5% (45 cases); Young's modulus 18% low and 21% (29 cases); index 1% high and 3% (34 cases); dielectric constant κ 3% low and 37% (76 cases); Tauc gap 13% low and 23% (31 cases, and 1 with no value). Over amorphous materials of all sorts, they were 1% high and 2% for 50 bond lengths, and 1% high and 13% for 53 coordination numbers. No formation energy or thermal conductivity was compared. Those cases had ε∞ from VASP's finite field at one k-point, so the index and κ with our DFT code's ε∞ haven't been compared with measurements.", "properties": {"density": {"bar": "met", "least_change_taken_as_resolved": "12%"}, "Young's modulus": {"bar": "missed, with an error in a change of 21% (23% among films), against a bar of 11% and 64% for predicting no change", "least_change_taken_as_resolved": "26%"}, "refractive index": {"bar": "missed, with an error in a change of 4.1% among films, against a bar of 3.5% and 19% for predicting no change", "least_change_taken_as_resolved": "7%"}, "dielectric constant κ": {"bar": "missed, with an error in a change of 37% (45% among films), against a bar of 15% and 90% for predicting no change", "least_change_taken_as_resolved": "57%"}, "mean bond length": {"bar": "missed, with an error in a change of 2.7% among films, against a bar of 2% and 22% for predicting no change", "least_change_taken_as_resolved": "4%"}, "mean coordination number": {"bar": "missed, with an error in a change of 13% (15% among films), against a bar of 10% and 69% for predicting no change", "least_change_taken_as_resolved": "17%"}}}, "atoms_in_the_cell": {"Ga": 5, "In": 23, "O": 62, "Si": 10}, "density_g_per_cm3": 5.474, "youngs_modulus_gpa": 103.305, "mean_coordination": 5.053, "mean_bond_length_angstrom": 2.01, "formation_energy_ev_per_atom": -2.163, "static_dielectric_constant": 11.347, "refractive_index": 1.928, "bulk_modulus_gpa": 85.145, "shear_modulus_gpa": 39.801, "electronic_dielectric_constant": 3.594, "hse06_gap_between_levels_at_gamma_ev": 2.776, "failures": [], "structure_from_the_learned_potential": {"cubic_cell_side_angstrom": 10.922, "positions_angstrom": {"Ga": [[5.962, 2.596, 9.314], [7.437, 0.9, 0.511], [7.264, 10.601, 8.159], [4.515, 0.229, 0.193], [9.241, 6.002, 4.932]], "In": [[1.825, 10.598, 9.168], [6.446, 5.292, 7.052], [2.075, 4.904, 0.969], [9.616, 8.834, 3.582], [5.557, 5.757, 0.338], [3.732, 8.241, 8.612], [4.028, 10.761, 6.015], [10.14, 9.432, 6.975], [7.159, 8.379, 5.811], [4.159, 7.316, 5.112], [9.619, 6.158, 1.794], [9.319, 8.854, 10.434], [8.545, 2.932, 2.835], [10.714, 3.18, 10.425], [4.868, 2.789, 2.014], [9.832, 4.721, 7.629], [1.81, 5.919, 6.568], [0.553, 0.618, 4.12], [2.358, 8.702, 0.874], [0.459, 3.736, 4.384], [7.067, 0.321, 4.31], [6.936, 8.659, 1.701], [6.391, 5.712, 3.42]], "O": [[7.501, 9.306, 3.724], [3.013, 9.914, 7.599], [2.184, 6.937, 1.862], [9.547, 4.609, 3.553], [7.179, 2.21, 5.129], [5.258, 1.262, 6.814], [5.139, 3.821, 5.795], [0.029, 4.754, 0.884], [3.425, 9.344, 2.548], [0.694, 9.859, 10.884], [5.648, 1.873, 0.242], [2.484, 4.193, 5.627], [5.175, 7.018, 9.634], [0.638, 8.498, 8.254], [6.182, 6.552, 5.38], [1.916, 3.602, 10.122], [7.402, 7.967, 10.48], [0.641, 5.845, 8.331], [3.601, 6.756, 7.113], [7.148, 7.063, 7.892], [10.489, 7.178, 10.373], [10.889, 7.11, 3.278], [9.167, 10.851, 0.335], [8.214, 6.713, 3.521], [8.52, 2.845, 0.481], [0.013, 10.41, 2.373], [6.569, 3.823, 2.669], [7.583, 10.393, 6.336], [3.166, 1.169, 9.994], [10.406, 10.09, 5.052], [4.076, 4.49, 0.998], [10.575, 2.213, 3.224], [5.016, 0.151, 4.014], [1.604, 4.974, 3.167], [4.316, 3.308, 8.933], [3.726, 0.884, 1.817], [6.564, 4.256, 10.058], [0.318, 0.316, 7.821], [8.8, 9.59, 8.558], [8.355, 5.006, 6.263], [3.735, 2.865, 3.726], [2.577, 0.182, 4.355], [7.127, 1.075, 9.348], [0.416, 1.477, 0.415], [0.489, 2.069, 5.792], [10.587, 2.861, 8.218], [5.084, 8.985, 5.734], [9.229, 7.809, 5.728], [3.562, 9.634, 10.395], [10.879, 5.295, 5.782], [2.109, 7.194, 4.706], [7.638, 1.132, 2.425], [2.151, 2.152, 7.896], [7.885, 5.47, 0.849], [9.171, 4.541, 9.581], [5.672, 7.056, 1.949], [9.048, 8.292, 1.582], [5.932, 9.285, 8.582], [2.211, 7.315, 9.958], [6.725, 3.257, 7.616], [4.262, 5.482, 4.015], [6.199, 10.341, 0.717]], "Si": [[0.631, 1.855, 7.377], [1.51, 6.594, 3.317], [10.732, 0.083, 0.869], [3.677, 10.821, 3.131], [6.089, 2.524, 6.272], [2.92, 2.628, 9.277], [3.839, 4.077, 4.748], [0.722, 7.208, 9.258], [8.056, 4.271, 10.709], [6.514, 7.869, 9.155]]}}, "structure_relaxed_by_dft": {"cubic_cell_side_angstrom": 10.894, "positions_angstrom": {"Ga": [[5.95, 2.595, 9.286], [7.423, 0.902, 0.506], [7.246, 10.594, 8.127], [4.507, 0.228, 0.185], [9.209, 5.983, 4.912]], "In": [[1.822, 10.597, 9.156], [6.406, 5.299, 7.053], [2.076, 4.907, 0.96], [9.593, 8.811, 3.577], [5.536, 5.754, 0.33], [3.706, 8.214, 8.597], [4.024, 10.746, 6.015], [10.107, 9.397, 6.955], [7.145, 8.352, 5.792], [4.147, 7.314, 5.084], [9.607, 6.154, 1.771], [9.303, 8.829, 10.411], [8.522, 2.925, 2.827], [10.687, 3.185, 10.387], [4.839, 2.773, 2.015], [9.789, 4.708, 7.605], [1.79, 5.92, 6.564], [0.557, 0.614, 4.102], [2.336, 8.695, 0.894], [0.457, 3.724, 4.371], [7.07, 0.321, 4.305], [6.918, 8.634, 1.71], [6.363, 5.687, 3.415]], "O": [[7.48, 9.278, 3.72], [2.998, 9.898, 7.589], [2.17, 6.927, 1.862], [9.524, 4.6, 3.534], [7.213, 2.208, 5.126], [5.315, 1.229, 6.825], [5.127, 3.784, 5.764], [0.035, 4.744, 0.877], [3.441, 9.291, 2.572], [0.678, 9.812, 10.837], [5.63, 1.878, 0.241], [2.467, 4.182, 5.638], [5.163, 6.998, 9.584], [0.632, 8.418, 8.208], [6.151, 6.535, 5.371], [1.914, 3.607, 10.089], [7.381, 7.942, 10.467], [0.641, 5.778, 8.338], [3.601, 6.741, 7.087], [7.149, 7.072, 7.867], [10.458, 7.14, 10.367], [10.853, 7.093, 3.281], [9.146, 10.831, 0.34], [8.176, 6.707, 3.499], [8.501, 2.842, 0.479], [0.06, 10.377, 2.35], [6.543, 3.795, 2.672], [7.606, 10.368, 6.312], [3.181, 1.179, 9.951], [10.389, 10.063, 5.035], [4.066, 4.479, 0.996], [10.547, 2.201, 3.189], [5.013, 0.197, 4.007], [1.595, 4.96, 3.16], [4.308, 3.319, 8.872], [3.69, 0.865, 1.806], [6.541, 4.263, 10.031], [0.303, 0.294, 7.798], [8.777, 9.561, 8.545], [8.305, 5.002, 6.245], [3.671, 2.854, 3.704], [2.573, 0.162, 4.358], [7.137, 1.091, 9.329], [0.449, 1.456, 0.341], [0.467, 2.055, 5.767], [10.522, 2.835, 8.196], [5.076, 8.982, 5.711], [9.214, 7.786, 5.712], [3.542, 9.603, 10.379], [10.844, 5.287, 5.772], [2.094, 7.186, 4.709], [7.631, 1.116, 2.421], [2.122, 2.139, 7.876], [7.861, 5.459, 0.868], [9.147, 4.558, 9.562], [5.635, 7.039, 1.949], [9.039, 8.285, 1.58], [5.909, 9.287, 8.57], [2.206, 7.269, 9.953], [6.728, 3.269, 7.602], [4.236, 5.463, 4.007], [6.18, 10.31, 0.713]], "Si": [[0.602, 1.838, 7.354], [1.503, 6.579, 3.319], [10.714, 0.084, 0.851], [3.676, 10.787, 3.133], [6.108, 2.519, 6.261], [2.915, 2.639, 9.237], [3.813, 4.058, 4.741], [0.719, 7.152, 9.247], [8.032, 4.271, 10.686], [6.503, 7.87, 9.131]]}}, "run_times": ["r²SCAN response to a field in our DFT code, 4 runs (97 to 102 atoms): 26 to 33 s each on one H100."]}